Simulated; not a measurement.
{"formula": "CaCePa2O8", "space_group": "I-4m2", "property": "Bader charges", "method": {"name": "r²SCAN, with Bader's analysis of the density", "program": "our DFT code", "known_error": "In our tests on over 100 crystals, our DFT code's and VASP's mean charges of an element differed by 0.01 e in the median, and by about 0.3 e at most, in perchlorates, where our DFT code's match a calculation with all the electrons."}, "notes": ["A Bader charge is not an oxidation state: in a salt it's usually smaller, and in an alloy it also counts how the atoms share the space.", "Our own script averages the atoms' charges, and gives any maximum of the density on a bond between two like atoms of a non-metal or metalloid to those atoms.", "The values leave out spin–orbit coupling.", "The remaining notes are on the crystal's structure and ground state.", "Few compounds of Pa have been made, so a missing competing phase is likelier than usual.", "Where empty 5f levels set the gap, that in r²SCAN can be far narrower than a hybrid functional's, and we haven't tested it against measurement."], "structure": {"cell": {"a": 5.403, "c": 10.734}, "sites": [["Ca", "2a", 0, 0, 0], ["Ce", "2c", 0, 0.5, 0.25], ["Pa", "2b", 0, 0, 0.5], ["Pa", "2d", 0, 0.5, 0.75], ["O", "16j", 0.2364, 0.2453, 0.6272]], "relaxed_in": "r²SCAN", "starting_structure": "a calculated one from the Alexandria database"}, "values": {"mean_charges_e": {"Ca": 1.61, "Ce": 2.4, "Pa": 2.98, "O": -1.25}, "mean_basin_volumes_Å3": {"Ca": 11.0, "Ce": 14.9, "Pa": 15.0, "O": 12.6}}, "ground_state": {"method": "r²SCAN", "program": "our DFT code", "energy_above_hull_meV_per_atom": 0, "magnetic_order": "none"}, "run_times": {"this_property": ["Our DFT code, r²SCAN single point with Bader charges (12 atoms, 245 k-points): 41 s on 4 vCPUs (Intel Xeon)."]}}